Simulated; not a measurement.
{"material": "amorphous SiO₂/largely crystalline HfO₂ with an oxide layer of 50% Mg and 50% Y", "family": "dipole layers between amorphous silica and largely crystalline hafnia", "design": {"dopant": "Mg", "codopant": "Y", "share": 50}, "added_cations_1e14_per_cm2": {"Mg": 3.63, "Y": 3.63}, "method": "Learned potentials made this structure. NEP89 quenched the two films, and PET-MAD relaxed them, and then, with every mass set to 25 u, melted the middle of the stack at 5000 K, held it at 3200 K for 4.5 ps, cooled it to 1400 K in 9 ps and then to 100 K, and relaxed it. r²SCAN at 500 eV (PAW, Γ point, dipole correction) then relaxed it for up to 12 steps, towards 0.12 eV/Å. Atoms tagged 0 stayed where the potentials put them, and those tagged 2 moved as one body. The undoped stacks' and crystalline oxides' values were calculated beforehand in the DFT code, with the same PAW files. A threshold shift is the vacuum step of a blank, which is the same stack with a layer of HfO₂, less this stack's.", "check_against_measurements": "This method missed its check: for six elements, differences between mean shifts were 0.32 V off, where 0.25 was allowed and predicting no change gives 0.44. That supports a large change's direction, and not its size. The other quantities are unchecked. Measured with Y alone, in other stacks: −0.14 V for 0.1 nm of its oxide, and −0.22 V for 0.7 nm (Zheng et al., IEEE Transactions on Electron Devices, 2022).", "limits": "There is no silicon channel, gate metal or fixed charge, and the layer was put at the interface by hand. The potentials have no explicit long-range electrostatics. PET-MAD's energies favour large dipoles more than r²SCAN's do, so it probably exaggerates differences between layers. The slab's free faces can set its gap. The melt's height is fixed by an assumed volume for each oxide, which the added thickness mostly repeats.", "note": "This is one small glass. Its step scatters from glass to glass by 0.6 to 1.2 V, depending on the layer, so only the mean of many is a prediction. A state's shares are as the DFT code divides it among the atoms, and another division would give other shares.", "zero_of_the_shifts": "The blank only adds HfO₂ to HfO₂, which should shift nothing, yet its vacuum step lies 0.26 ± 0.05 V from that of the stack with no layer, for an unknown cause. So the zero of these shifts is unsure by about that much, and those from the blank were mostly more negative than the measured ones.", "threshold_shift_of_all_cells_V": {"mean": -0.422, "standard_error": 0.072, "cells": 128, "mean_from_the_stack_with_no_layer": -0.158}, "r2SCAN": {"vacuum_step_hafnia_less_silica_eV": -1.708, "slab_gap_eV": 3.743, "highest_filled_state_shares": {"O": 0.95, "Si": 0.04, "Hf": 0.0, "Mg": 0.01, "Y": 0.0}, "lowest_empty_state_shares": {"O": 0.4, "Si": 0.0, "Hf": 0.6, "Mg": 0.0, "Y": 0.0}, "threshold_shift_V": -0.198, "largest_force_left_eV_per_angstrom": 0.206, "dopants": {"Mg": {"effective_coordination_number": 4.25, "oxygen_bond_angstrom": 2.002, "share_of_its_oxygens_on_Si": 0.53, "share_of_its_oxygens_on_Hf": 0.35}, "Y": {"effective_coordination_number": 5.0, "oxygen_bond_angstrom": 2.251, "share_of_its_oxygens_on_Si": 0.5, "share_of_its_oxygens_on_Hf": 0.45}}, "Si_O_Si_bridges": 42, "oxygens_on_one_Si": 12, "O_O_bonds": 0}, "structure_from_the_learned_potentials": {"cell_angstrom": [10.5, 10.5, 29.0], "elements": "O O O O O Si O Si O O O O Si O Si O Si O Si O O O O Si O Si Si Si O Si O O O Si O Si Si O Si Si O O Si O O Si O Si O O O O O O O Si Si O O O O Si O O O O O O Si O O Si O Hf O O O O Hf Hf O O Hf O O Hf O O Hf O Hf O O O O O Hf O Hf O O O O O O O Hf O O O Hf Hf Hf O O Hf O Hf Hf O O O Hf Hf Hf O O O O O O Hf Hf Hf O O Hf O O O O O O Hf O O O Mg O Mg O Y O Mg Y O Y Mg O O Y O", "tags": "000101110101011001100000000101101110000000101101110011000101111110111101122221211211221121212222121122221221211221121212221111222112111211111212111111111111111111", "positions_angstrom": [[1.98, 3.914, 8.071], [7.871, 2.614, 8.188], [5.545, 5.747, 6.693], [4.234, 7.33, 9.486], [4.013, 0.08, 6.112], [1.503, 0.21, 12.411], [3.054, 4.466, 10.519], [8.228, 3.904, 12.174], [9.98, 6.447, 5.311], [10.378, 0.529, 12.828], [4.756, 4.007, 8.46], [6.02, 9.258, 13.213], [0.583, 4.335, 8.8], [6.128, 8.711, 10.663], [3.331, 7.823, 10.747], [0.914, 9.46, 9.05], [7.845, 2.907, 6.574], [1.554, 5.07, 12.777], [2.143, 10.379, 9.637], [8.814, 4.104, 6.052], [8.344, 1.584, 5.738], [6.611, 7.559, 8.37], [1.002, 4.284, 5.657], [5.262, 9.753, 6.729], [1.362, 9.98, 6.536], [8.335, 0.04, 6.26], [10.143, 5.045, 6.151], [9.061, 1.222, 12.132], [5.351, 8.254, 6.105], [9.973, 7.854, 15.987], [2.172, 1.06, 13.65], [2.798, 0.661, 8.364], [6.718, 3.441, 12.612], [5.822, 8.105, 12.138], [6.218, 0.32, 15.168], [9.176, 7.733, 5.949], [5.084, 4.227, 6.891], [10.095, 8.07, 7.246], [2.203, 3.553, 6.483], [0.196, 9.522, 7.601], [6.27, 3.27, 6.323], [4.989, 9.603, 8.316], [6.393, 0.261, 13.572], [9.394, 0.018, 7.516], [8.859, 1.311, 10.517], [4.617, 4.182, 10.075], [2.123, 1.965, 6.178], [1.863, 5.296, 11.204], [7.81, 0.547, 12.867], [5.52, 5.22, 10.851], [6.756, 10.362, 6.6], [8.835, 9.25, 5.332], [2.056, 6.908, 10.98], [4.215, 7.655, 12.148], [10.26, 2.956, 8.973], [2.582, 0.539, 6.765], [6.294, 7.138, 6.822], [3.182, 9.38, 10.356], [7.734, 7.048, 6.141], [8.399, 8.319, 15.839], [8.304, 3.858, 10.548], [5.252, 2.718, 12.265], [9.892, 6.336, 15.309], [8.727, 5.13, 13.084], [1.666, 0.818, 10.892], [10.331, 5.324, 7.754], [4.967, 2.653, 10.683], [0.585, 4.982, 10.265], [8.784, 2.659, 9.536], [5.245, 1.252, 12.961], [3.7, 4.014, 6.074], [5.491, 8.336, 9.219], [3.62, 9.265, 14.816], [1.809, 7.35, 22.162], [5.307, 0.667, 23.689], [0.059, 0.981, 21.863], [5.306, 3.474, 23.627], [5.291, 4.894, 19.881], [8.81, 2.1, 22.156], [0.456, 1.324, 14.978], [8.85, 4.876, 19.52], [1.807, 0.668, 23.684], [3.557, 3.713, 19.497], [5.227, 10.044, 19.777], [5.31, 8.728, 23.635], [5.31, 7.351, 22.166], [3.666, 7.504, 18.004], [6.694, 4.947, 17.701], [3.56, 10.016, 23.261], [1.798, 7.589, 20.01], [0.06, 10.018, 23.259], [5.936, 5.265, 14.866], [3.558, 0.982, 21.869], [8.809, 5.915, 23.686], [5.304, 5.914, 23.689], [7.063, 8.759, 21.684], [10.464, 3.786, 19.63], [0.058, 6.234, 21.867], [3.919, 0.564, 15.454], [5.358, 2.404, 20.055], [1.807, 5.914, 23.682], [3.558, 6.234, 21.866], [1.805, 3.475, 23.622], [7.058, 6.235, 21.874], [8.751, 2.312, 19.93], [3.552, 3.504, 21.672], [0.056, 4.764, 23.251], [3.928, 4.82, 17.69], [0.058, 8.755, 21.681], [8.818, 8.041, 19.925], [0.163, 8.69, 19.397], [3.555, 4.764, 23.253], [5.307, 2.1, 22.16], [10.22, 0.032, 18.691], [0.105, 7.689, 17.573], [7.06, 10.017, 23.265], [0.063, 2.586, 17.988], [1.807, 2.099, 22.153], [5.446, 1.085, 18.504], [1.812, 8.726, 23.63], [8.807, 3.476, 23.625], [0.054, 3.505, 21.668], [3.586, 8.742, 19.57], [5.326, 6.243, 18.348], [8.83, 1.348, 17.964], [4.271, 2.625, 15.577], [7.057, 3.508, 21.674], [7.059, 0.985, 21.875], [8.81, 8.727, 23.638], [2.352, 5.915, 15.372], [2.098, 9.968, 19.142], [7.057, 4.765, 23.258], [7.107, 3.85, 19.464], [1.63, 1.22, 18.34], [7.35, 10.373, 18.24], [8.813, 0.668, 23.686], [6.959, 8.794, 19.52], [1.741, 2.349, 20.061], [5.359, 7.51, 20.063], [4.624, 10.384, 17.161], [6.963, 2.398, 17.906], [3.567, 8.758, 21.679], [9.31, 1.084, 16.058], [8.81, 7.354, 22.167], [0.692, 3.237, 14.852], [1.683, 9.152, 12.493], [1.916, 0.936, 16.318], [5.545, 3.987, 16.296], [3.554, 2.06, 18.306], [5.554, 5.285, 12.818], [0.546, 8.771, 15.215], [2.262, 7.895, 14.123], [9.243, 2.728, 12.693], [10.485, 4.921, 14.022], [2.041, 6.19, 17.485], [6.496, 7.874, 17.808], [7.67, 6.436, 14.645], [6.825, 9.398, 16.485], [6.686, 6.91, 12.734], [1.703, 4.758, 19.167], [2.818, 3.924, 14.538], [4.246, 3.763, 12.953]]}, "structure_after_r2SCAN": {"cell_angstrom": [10.5, 10.5, 29.0], "elements": "O O O O O Si O Si O O O O Si O Si O Si O Si O O O O Si O Si Si Si O Si O O O Si O Si Si O Si Si O O Si O O Si O Si O O O O O O O Si Si O O O O Si O O O O O O Si O O Si O Hf O O O O Hf Hf O O Hf O O Hf O O Hf O Hf O O O O O Hf O Hf O O O O O O O Hf O O O Hf Hf Hf O O Hf O Hf Hf O O O Hf Hf Hf O O O O O O Hf Hf Hf O O Hf O O O O O O Hf O O O Mg O Mg O Y O Mg Y O Y Mg O O Y O", "tags": "000101110101011001100000000101101110000000101101110011000101111110111101122221211211221121212222121122221221211221121212221111222112111211111212111111111111111111", "positions_angstrom": [[1.98, 3.914, 8.071], [7.871, 2.614, 8.188], [5.545, 5.747, 6.693], [4.233, 7.358, 9.411], [4.013, 0.08, 6.112], [1.31, 0.185, 12.265], [3.075, 4.625, 10.497], [8.139, 3.871, 12.265], [9.98, 6.447, 5.311], [10.189, 0.456, 12.665], [4.756, 4.007, 8.46], [5.809, 9.263, 13.214], [0.583, 4.335, 8.8], [6.113, 8.684, 10.68], [3.29, 7.882, 10.613], [0.914, 9.46, 9.05], [7.845, 2.907, 6.574], [1.637, 5.511, 12.714], [2.125, 10.404, 9.618], [8.814, 4.104, 6.052], [8.344, 1.584, 5.738], [6.611, 7.559, 8.37], [1.002, 4.284, 5.657], [5.262, 9.753, 6.729], [1.362, 9.98, 6.536], [8.335, 0.04, 6.26], [10.143, 5.045, 6.151], [8.843, 1.15, 12.058], [5.351, 8.254, 6.105], [9.731, 7.931, 15.668], [1.952, 1.046, 13.505], [2.798, 0.661, 8.364], [6.596, 3.413, 12.65], [5.737, 8.096, 12.144], [5.98, 0.438, 15.089], [9.176, 7.733, 5.949], [5.084, 4.227, 6.891], [10.095, 8.07, 7.246], [2.203, 3.553, 6.483], [0.196, 9.522, 7.601], [6.27, 3.27, 6.323], [4.989, 9.603, 8.316], [6.136, 0.289, 13.507], [9.394, 0.018, 7.516], [8.742, 1.308, 10.457], [4.606, 4.233, 10.046], [2.123, 1.965, 6.178], [1.854, 5.463, 11.112], [7.557, 0.532, 12.761], [5.569, 5.242, 10.784], [6.756, 10.362, 6.6], [8.835, 9.25, 5.332], [1.962, 7.029, 10.657], [4.122, 7.612, 12.05], [10.26, 2.956, 8.973], [2.582, 0.539, 6.765], [6.294, 7.138, 6.822], [3.224, 9.461, 10.328], [7.734, 7.048, 6.141], [8.207, 8.414, 15.344], [8.312, 3.834, 10.636], [5.098, 2.74, 12.248], [9.568, 6.292, 15.477], [8.623, 5.06, 13.229], [1.576, 0.877, 10.806], [10.331, 5.324, 7.754], [4.886, 2.706, 10.661], [0.57, 4.949, 10.283], [8.769, 2.69, 9.538], [4.992, 1.247, 12.862], [3.7, 4.014, 6.074], [5.507, 8.347, 9.21], [3.442, 9.317, 14.644], [1.443, 7.786, 21.642], [4.94, 1.102, 23.17], [-0.308, 1.416, 21.344], [4.939, 3.91, 23.108], [4.977, 5.295, 19.335], [8.443, 2.535, 21.638], [0.148, 1.757, 14.543], [8.496, 5.275, 19.039], [1.44, 1.103, 23.165], [3.186, 4.115, 19.009], [4.945, 10.506, 19.282], [4.944, 9.163, 23.116], [4.943, 7.787, 21.647], [3.332, 7.847, 17.494], [6.479, 5.378, 17.159], [3.193, 10.451, 22.742], [1.462, 7.966, 19.455], [-0.306, 10.453, 22.74], [5.36, 5.33, 14.694], [3.192, 1.417, 21.35], [8.443, 6.35, 23.168], [4.938, 6.349, 23.17], [6.696, 9.195, 21.165], [10.11, 4.173, 19.123], [-0.308, 6.669, 21.348], [3.345, 0.618, 15.185], [5.034, 2.772, 19.471], [1.441, 6.349, 23.163], [3.192, 6.67, 21.348], [1.439, 3.91, 23.103], [6.692, 6.67, 21.355], [8.371, 2.717, 19.421], [3.186, 3.939, 21.153], [-0.31, 5.199, 22.732], [3.559, 5.113, 17.19], [-0.308, 9.19, 21.162], [8.437, 8.436, 19.479], [-0.184, 9.128, 19.02], [3.188, 5.2, 22.734], [4.941, 2.535, 21.641], [9.826, 0.408, 18.19], [-0.245, 8.118, 17.245], [6.694, 10.453, 22.746], [-0.291, 2.951, 17.51], [1.441, 2.534, 21.634], [4.969, 1.486, 17.885], [1.445, 9.161, 23.111], [8.441, 3.911, 23.106], [-0.313, 3.941, 21.149], [3.278, 9.278, 18.917], [4.962, 6.605, 17.796], [8.471, 1.722, 17.469], [4.262, 2.501, 15.65], [6.69, 3.944, 21.155], [6.692, 1.42, 21.356], [8.444, 9.162, 23.12], [1.883, 6.116, 15.186], [1.606, 10.417, 19.051], [6.69, 5.2, 22.739], [6.79, 4.244, 18.981], [1.224, 1.533, 17.967], [7.027, 10.727, 17.736], [8.447, 1.104, 23.167], [6.594, 9.188, 19.035], [1.308, 2.778, 19.593], [4.969, 7.937, 19.516], [3.664, 10.565, 17.143], [6.613, 2.802, 17.357], [3.201, 9.193, 21.16], [8.982, 1.477, 15.574], [8.443, 7.789, 21.648], [0.818, 3.542, 14.623], [1.536, 9.143, 12.244], [1.427, 1.103, 15.976], [5.62, 3.933, 16.032], [3.089, 2.449, 17.928], [5.35, 5.345, 12.687], [0.383, 8.54, 14.759], [2.204, 7.849, 13.789], [9.112, 2.612, 12.766], [10.598, 5.295, 14.081], [1.579, 6.666, 17.235], [6.213, 8.184, 17.312], [7.381, 6.329, 14.793], [6.871, 9.559, 16.075], [6.566, 6.909, 12.804], [1.352, 5.162, 18.775], [2.987, 4.285, 14.766], [4.073, 3.754, 12.943]]}, "run_times": ["melt and quench of 2 cells with the learned potential PET-MAD, 64 runs (162 atoms): 3,751 to 5,517 s each on 4 vCPUs (AMD EPYC).", "r²SCAN relaxation, 128 runs (162 atoms): 134 to 1,151 s each on 16 vCPUs (AMD EPYC, Intel Xeon).", "HSE06 single point, 4 runs (162 atoms): 426 to 586 s each on 16 vCPUs (AMD EPYC)."]}